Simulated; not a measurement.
{"formula": "Ti5ZnGa3", "space_group": "P6_3/mcm", "property": "relaxed structure and formation energy", "method": {"name": "r²SCAN", "program": "dft", "known_error": "On alloys and other crystals with few anions or none in our tests, it missed measured formation enthalpies by 0.05 eV per atom and volumes by 1.5% on average. Its competing phases and elements may have used any of our builds. Put on one zero, their energies agreed within 0.13 meV per atom in nine of ten, but about one magnetic run in fifty ended in another state."}, "notes": ["A learned potential took the relaxation's first steps, and DFT finished it. No distortion of lower symmetry was looked for, except any that an order of spins or orbitals brings, so the crystal may be unstable against one.", "The hull is built from a list of measured and predicted phases of these elements, in the same method. Most of those were relaxed by a learned potential and then loosely by DFT, which in a few left the potential's cell as it was.", "In our tests the cohesive energies of 22 transition metals missed by 0.4 eV per atom on average, and a compound carries its elements' errors in proportion.", "The states at the Fermi level are averaged over about 0.1 eV.", "A label such as Ti1 counts that element's sites, in the structure's order.", "The formation energy is relative to ω-Ti (lower in r²SCAN than its usual form), hcp Zn and α-Ga.", "Our list of phases has no other structure of this formula, so none was compared.", "r²SCAN can give a metal moments that are too large, or that the real one lacks, and can choose the wrong order."], "structure": {"cell": {"a": 7.795, "c": 5.397}, "sites": [["Ti", "4d", "1/3", "2/3", 0], ["Ti", "6g", 0.2986, 0, 0.25], ["Zn", "2b", 0, 0, 0], ["Ga", "6g", 0.6337, 0, 0.25]], "relaxed_in": "r²SCAN", "before_relaxation": {"source": "a calculated one from the Alexandria database", "space_group": "P6_3/mcm", "cell": {"a": 7.848, "c": 5.393}, "sites": [["Ti", "4d", "1/3", "2/3", 0], ["Ti", "6g", 0.3046, 0, 0.25], ["Zn", "2b", 0, 0, 0], ["Ga", "6g", 0.6375, 0, 0.25]]}}, "values": {"formation_energy_eV_per_atom": -0.46, "energy_above_hull_meV_per_atom": 15, "cohesive_energy_eV_per_atom": 4.17, "band_gap_eV": 0.0, "states_at_fermi_level_per_eV_per_atom": 0.66, "unenhanced_sommerfeld_coefficient_mJ_per_K2_per_mol_of_atoms": 1.55, "density_g_per_cm3": 6.01, "volume_Å3_per_atom": 15.78, "magnetic_order": "antiferromagnetic", "kind_of_order_is_decided_in_this_method": true, "net_moment_μB_per_formula_unit": 0.0, "dimensions_of_bonding": 3, "is_polar": false, "nearest_neighbours_Å": {"Ti–Ga": 2.61, "Ti–Zn": 2.69, "Ti–Ti": 2.7}, "neighbours": {"Ti1": "8 Ti (2 at 2.70 and 6 at 3.06 Å) and 6 Ga at 2.82 Å", "Ti2": "5 Ga (1 at 2.61, 2 at 2.63 and 2 at 2.75 Å), 2 Zn at 2.69 Å and 4 Ti at 3.06 Å", "Zn": "6 Ti at 2.69 Å, 2 Zn at 2.70 Å and 6 Ga at 3.16 Å", "Ga": "9 Ti at 2.61 to 2.82 Å and 2 Zn at 3.16 Å"}, "shortest_distances_of_other_pairs_Å": {"Ga–Ga": 3.41}, "lowest_mixture_of_other_formulas": [{"formula": "Ti5Ga3", "space_group": "I4/mcm", "share_of_atoms": 0.8, "formation_energy_eV_per_atom": -0.507, "structure_is_from": "the Materials Project"}, {"formula": "TiZn2Ga", "space_group": "P4/mmm", "share_of_atoms": 0.133, "formation_energy_eV_per_atom": -0.374, "structure_is_by_analogy": true}, {"formula": "TiZn2", "space_group": "P6_3/mmc", "share_of_atoms": 0.067, "formation_energy_eV_per_atom": -0.29, "structure_is_from": "the Materials Project"}], "energy_above_that_mixture_meV_per_atom": 15}, "notes_on_the_results": {"notes": ["The relaxed crystal is itself among the listed phases, one from Alexandria."]}, "run_times": {"relaxation_and_ground_state": ["The learned potential PET-MAD, first guess at the structure, which DFT may not use (18 atoms): 11 s on 4 vCPUs (AMD EPYC).", "r²SCAN single point, 5 runs (spin-polarised): from 13 s (18 atoms, 45 k-points) to 3.4 min (36 atoms, 100 k-points, light settings) on 4 vCPUs, summing to 6.8 min.", "r²SCAN single point, 3 runs (spin-polarised, light settings): from 17 s (18 atoms, 288 k-points) to 2.3 min (36 atoms, 144 k-points) on 16 vCPUs (AMD EPYC), summing to 4.0 min.", "r²SCAN relaxation (18 atoms, 175 k-points, spin-polarised, 6 steps): 58 s on 4 vCPUs (AMD EPYC 9R45).", "r²SCAN relaxation (18 atoms, 441 k-points, spin-polarised, 5 steps): 66 s on 16 vCPUs (AMD EPYC).", "r²SCAN single point (18 atoms, 200 k-points, light settings): 15 s on 4 vCPUs (AMD EPYC).", "r²SCAN single point, 4 runs (spin-polarised, light settings): from 14 s (18 atoms, 200 k-points) to 65 s (36 atoms, 144 k-points) on 16 vCPUs (AMD EPYC), summing to 2.6 min.", "r²SCAN single point, 4 runs (spin-polarised, light settings): from 45 s (18 atoms, 200 k-points) to 2.5 min (36 atoms, 144 k-points) on 16 vCPUs (AMD EPYC), summing to 7.2 min.", "r²SCAN single point (36 atoms, 100 k-points, spin-polarised, light settings): 3.2 min on 4 vCPUs (Intel Xeon 6975P-C).", "r²SCAN single point with band energies (18 atoms, 441 k-points, bands at 96 k-points, spin-polarised): 69 s on 16 vCPUs (AMD EPYC).", "Together these used 5.0 vCPU-hours."]}}